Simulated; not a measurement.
{"material": "amorphous Hf₇₂Mg₂₁Si₇ oxide", "family": "amorphous high-κ oxides", "design": {"base": "Hf", "second": "Si", "second_percent": 7, "third": "Mg", "third_percent": 21, "fourth": null, "fourth_percent": 0, "nitrogen": 0}, "nominal_atomic_percent": {"Hf": 25.81, "Mg": 7.53, "O": 64.16, "Si": 2.51}, "method": "One cell of this glass, which learned potentials quenched from the melt and DFT then relaxed. One cell's values scatter about the glass's. Springs kept the hot anions from pairing. So fast a quench leaves more disorder than a real glass has, and the composition may really crystallise or unmix. VASP then calculated the cells in r²SCAN+rVV10 at one k-point, without spin. A cell counts as relaxed if no force is over 0.15 eV/Å. A learned potential proposes how the ions follow a strain or a field, and directions in which it slides are pinned. That can leave one cell's modulus a fifth too high. The moduli are Voigt's averages, an upper bound. Neighbours are counted within 1.32 times the cation's usual distance to its three nearest anions, and their means are over the cations. The mean bond length averages each kind of bond's median. The formation energy is from the elements' crystals and molecules, whose runs had their own cutoff and k-meshes, with no correction. The electrons' responses are plain r²SCAN's. The spectrum is of independent electrons on a finer mesh, with the empty bands raised by HSE06's shift. Tauc's line is fitted where α is 30,000 to 200,000 per cm, and no gap is given where it ends well below the cells' lowest transitions. The index is at 633 nm, from ε∞ in a finite field, with that spectrum's dispersion.", "check_against_measurements": {"summary": "Against measurements on dense films and bulk glasses of oxides and oxynitrides, this method's mean error, and its root-mean-square error in a change, were: density 1% low and 5% (45 cases); Young's modulus 18% low and 21% (29 cases); index 1% high and 3% (34 cases); dielectric constant κ 3% low and 37% (76 cases); Tauc gap 13% low and 23% (31 cases, and 1 with no value). Over amorphous materials of all sorts, they were 1% high and 2% for 50 bond lengths, and 1% high and 13% for 53 coordination numbers. No formation energy or thermal conductivity was compared.", "properties": {"density": {"bar": "met", "least_change_taken_as_resolved": "12%"}, "Young's modulus": {"bar": "missed, with an error in a change of 21% (23% among films), against a bar of 11% and 64% for predicting no change", "least_change_taken_as_resolved": "26%"}, "refractive index": {"bar": "missed, with an error in a change of 4.1% among films, against a bar of 3.5% and 19% for predicting no change", "least_change_taken_as_resolved": "7%"}, "dielectric constant κ": {"bar": "missed, with an error in a change of 37% (45% among films), against a bar of 15% and 90% for predicting no change", "least_change_taken_as_resolved": "57%"}, "Tauc gap": {"bar": "missed, with an error in a change of 23%, against a bar of 9% and 39% for predicting no change", "least_change_taken_as_resolved": "26%"}, "mean bond length": {"bar": "missed, with an error in a change of 2.7% among films, against a bar of 2% and 22% for predicting no change", "least_change_taken_as_resolved": "4%"}, "mean coordination number": {"bar": "missed, with an error in a change of 13% (15% among films), against a bar of 10% and 69% for predicting no change", "least_change_taken_as_resolved": "17%"}}}, "atoms_in_the_cell": {"Hf": 26, "Mg": 8, "O": 64, "Si": 2}, "density_g_per_cm3": 8.23, "youngs_modulus_gpa": 143.345, "mean_coordination": 6.139, "mean_bond_length_angstrom": 2.082, "formation_energy_ev_per_atom": -3.557, "static_dielectric_constant": 18.119, "refractive_index": 2.011, "tauc_gap_ev": 5.775, "bulk_modulus_gpa": 122.364, "shear_modulus_gpa": 54.932, "electronic_dielectric_constant": 3.939, "hse06_gap_between_levels_at_gamma_ev": 5.809, "failures": [], "structure_from_the_learned_potential": {"cubic_cell_side_angstrom": 10.634, "positions_angstrom": {"Hf": [[5.715, 8.033, 0.149], [10.51, 4.375, 5.749], [2.983, 9.801, 8.143], [5.168, 9.878, 5.334], [5.173, 7.022, 3.737], [8.229, 6.751, 5.545], [8.066, 6.581, 2.358], [4.926, 0.552, 1.977], [0.164, 9.675, 0.279], [8.224, 10.03, 3.486], [4.923, 2.249, 8.182], [7.798, 3.898, 7.43], [2.336, 1.755, 5.874], [4.696, 3.921, 5.082], [2.564, 9.159, 2.557], [7.394, 9.924, 7.727], [3.932, 4.131, 0.894], [8.347, 7.101, 9.208], [1.862, 1.849, 2.724], [7.149, 3.04, 2.191], [5.506, 6.982, 7.118], [10.521, 4.621, 2.43], [0.526, 9.433, 5.725], [9.886, 3.444, 10.139], [0.041, 1.079, 8.328], [2.248, 4.294, 8.375]], "Mg": [[9.57, 1.303, 1.539], [6.575, 5.021, 10.116], [9.969, 1.738, 4.727], [0.619, 6.762, 0.337], [0.018, 7.27, 3.912], [2.44, 6.64, 6.097], [7.362, 1.787, 9.895], [7.159, 1.924, 5.116]], "O": [[1.21, 8.802, 3.958], [9.334, 10.393, 7.674], [10.17, 6.694, 2.114], [6.154, 6.683, 9.019], [3.467, 3.297, 6.961], [4.229, 5.035, 3.235], [2.103, 4.812, 1.888], [6.003, 2.914, 6.448], [1.525, 8.369, 0.986], [0.994, 2.978, 9.166], [8.411, 1.615, 3.275], [9.944, 7.965, 10.003], [6.408, 3.403, 8.997], [8.501, 4.556, 2.243], [8.459, 4.998, 9.256], [10.512, 5.018, 0.371], [7.793, 7.859, 7.345], [8.729, 3.018, 5.763], [1.255, 0.171, 1.744], [3.76, 6.113, 7.999], [9.181, 5.382, 6.875], [7.135, 8.981, 9.69], [6.443, 0.85, 8.491], [6.927, 5.912, 3.912], [9.185, 10.001, 1.757], [2.2, 8.483, 6.701], [3.356, 0.356, 3.204], [7.012, 0.034, 5.839], [4.376, 6.214, 0.13], [4.494, 9.502, 1.1], [0.309, 2.735, 1.53], [1.995, 5.978, 9.699], [8.528, 8.036, 3.77], [6.205, 7.744, 2.143], [3.723, 8.293, 9.471], [6.733, 5.497, 6.557], [1.196, 0.939, 4.452], [7.484, 6.684, 0.408], [1.443, 0.234, 7.0], [3.29, 7.155, 2.53], [5.958, 2.905, 3.837], [3.121, 2.905, 4.379], [5.879, 4.246, 1.149], [3.984, 0.606, 6.217], [9.559, 10.439, 4.873], [10.109, 7.782, 5.82], [3.814, 3.638, 9.606], [4.318, 6.007, 5.528], [8.432, 2.657, 0.605], [6.164, 10.487, 3.442], [10.031, 0.9, 10.255], [0.59, 2.562, 6.622], [9.002, 2.512, 8.468], [1.346, 5.214, 6.855], [1.663, 5.935, 4.24], [6.316, 1.538, 1.006], [5.128, 9.066, 7.28], [3.702, 0.858, 8.86], [3.584, 2.302, 1.585], [0.378, 3.34, 3.974], [9.621, 5.589, 4.336], [4.061, 8.708, 4.172], [6.244, 7.921, 5.298], [1.277, 10.098, 9.285]], "Si": [[3.433, 6.702, 9.505], [2.736, 5.745, 3.06]]}}, "structure_relaxed_by_dft": {"cubic_cell_side_angstrom": 10.608, "positions_angstrom": {"Hf": [[5.705, 8.019, 0.143], [10.478, 4.372, 5.724], [3.012, 9.793, 8.11], [5.157, 9.861, 5.305], [5.147, 7.012, 3.714], [8.195, 6.727, 5.53], [8.037, 6.56, 2.349], [4.897, 0.564, 1.966], [0.176, 9.655, 0.274], [8.196, 10.007, 3.494], [4.914, 2.243, 8.168], [7.778, 3.878, 7.421], [2.332, 1.762, 5.86], [4.701, 3.923, 5.078], [2.556, 9.145, 2.549], [7.375, 9.892, 7.703], [3.93, 4.133, 0.903], [8.33, 7.066, 9.165], [1.86, 1.869, 2.72], [7.133, 3.031, 2.184], [5.478, 6.967, 7.098], [10.495, 4.618, 2.419], [0.533, 9.406, 5.73], [9.888, 3.395, 10.134], [0.053, 1.071, 8.305], [2.258, 4.297, 8.359]], "Mg": [[9.553, 1.283, 1.554], [6.562, 5.01, 10.093], [9.953, 1.728, 4.736], [0.595, 6.753, 0.325], [10.596, 7.272, 3.899], [2.411, 6.629, 6.066], [7.348, 1.771, 9.875], [7.148, 1.922, 5.097]], "O": [[1.209, 8.775, 3.955], [9.323, 10.355, 7.641], [10.141, 6.68, 2.101], [6.139, 6.67, 8.995], [3.46, 3.296, 6.942], [4.219, 5.02, 3.222], [2.094, 4.774, 1.886], [5.996, 2.897, 6.433], [1.528, 8.342, 0.975], [1.009, 2.957, 9.116], [8.392, 1.603, 3.283], [9.909, 7.957, 9.965], [6.399, 3.386, 8.992], [8.478, 4.544, 2.226], [8.431, 4.98, 9.233], [10.5, 4.997, 0.358], [7.751, 7.833, 7.31], [8.709, 3.02, 5.747], [1.241, 0.175, 1.751], [3.753, 6.094, 7.993], [9.151, 5.373, 6.869], [7.119, 8.968, 9.649], [6.436, 0.851, 8.453], [6.89, 5.884, 3.902], [9.147, 9.958, 1.753], [2.225, 8.463, 6.681], [3.345, 0.367, 3.212], [7.011, 0.024, 5.801], [4.368, 6.209, 0.147], [4.472, 9.474, 1.109], [0.302, 2.728, 1.518], [1.988, 5.967, 9.686], [8.5, 8.009, 3.769], [6.196, 7.734, 2.14], [3.728, 8.285, 9.445], [6.69, 5.468, 6.533], [1.199, 0.94, 4.438], [7.469, 6.673, 0.398], [1.462, 0.24, 6.983], [3.261, 7.131, 2.536], [5.933, 2.885, 3.822], [3.128, 2.901, 4.361], [5.874, 4.249, 1.155], [3.98, 0.602, 6.248], [9.555, 10.401, 4.859], [10.088, 7.753, 5.816], [3.821, 3.644, 9.584], [4.285, 6.002, 5.509], [8.415, 2.631, 0.617], [6.137, 10.465, 3.429], [10.027, 0.917, 10.238], [0.571, 2.545, 6.583], [8.984, 2.493, 8.453], [1.339, 5.197, 6.841], [1.625, 5.901, 4.228], [6.295, 1.539, 0.995], [5.119, 9.053, 7.264], [3.704, 0.865, 8.884], [3.575, 2.298, 1.573], [0.384, 3.326, 3.958], [9.576, 5.577, 4.316], [4.039, 8.698, 4.15], [6.207, 7.907, 5.274], [1.285, 10.072, 9.252]], "Si": [[3.424, 6.698, 9.495], [2.715, 5.717, 3.059]]}}, "run_times": ["melt and quench on the learned potential PET-MAD-S 1.6 (with VASP's single points, to correct its pressure), 6 runs (98 to 101 atoms): 5,892 to 6,505 s each on 4 vCPUs (AMD EPYC).", "r²SCAN+rVV10 relaxation in VASP, 6 runs (98 to 101 atoms): 331 to 961 s each on 16 vCPUs (AMD EPYC).", "r²SCAN response to a field in VASP, 4 runs (98 to 101 atoms): 1,360 to 1,812 s each on 16 vCPUs (AMD EPYC).", "r²SCAN+rVV10 force constants in VASP, 4 runs (98 to 101 atoms): 451 to 840 s each on 16 vCPUs (AMD EPYC, Intel Xeon).", "r²SCAN+rVV10 elastic constants in VASP, 6 runs (98 to 101 atoms): 1,004 to 1,441 s each on 16 vCPUs (AMD EPYC).", "HSE06 levels in VASP, 4 runs (98 to 101 atoms): 209 to 317 s each on 16 vCPUs (AMD EPYC, Intel Xeon).", "r²SCAN optical spectrum in VASP, 4 runs (98 to 101 atoms): 598 to 924 s each on 16 vCPUs (AMD EPYC, Intel Xeon)."]}